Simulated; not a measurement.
{"formula": "ZnRhPuO6", "space_group": "P-31c", "property": "magnetic ground state among collinear orders", "method": {"name": "r²SCAN", "program": "dft", "known_error": "On compounds of Ce, Yb and the actinides in our tests, it told rightly whether a magnet has a net moment or is an antiferromagnet in 29 of 41, and gave moments to 30 of 43 that have no magnetic order."}, "notes": ["The moments are spins alone, and a site's is that within a sphere whose radius is about 0.4 of its atom's shortest bond.", "The values with spin–orbit coupling rest on a further run, with no atom moved and the spins started along c. All the others leave it out. A small change in an actinide's spin doesn't show that the coupling matters little.", "A partly filled 5f shell has several states in r²SCAN, and a calculation can end in one that is up to 0.1 eV per atom above the lowest, with another gap and another ranking of the magnetic orders.", "The moments on plutonium are the spins alone, without the orbital moment, which opposes the spin and is usually as large or larger. The real moments on plutonium, and their order, may be quite different, or they may vanish.", "r²SCAN puts the filled 5f levels of plutonium too high and the empty ones too low, so the real gap may be much wider than r²SCAN's, as it was by 1.5 to 2 eV in our tests of three dioxides."], "caution": "Some of these results are doubtful; see the notes after them.", "structure": {"cell": {"a": 5.1, "c": 9.225}, "sites": [["Zn", "2b", 0, 0, 0], ["Rh", "2c", "1/3", "2/3", 0.25], ["Pu", "2d", "2/3", "1/3", 0.25], ["O", "12i", 0.0031, 0.3399, 0.1294]], "relaxed_in": "r²SCAN", "starting_structure": "a calculated one from the Alexandria database"}, "values": {"magnetic_order": "antiferromagnetic", "kind_of_order_is_decided_in_this_method": false, "net_moment_μB_per_formula_unit": 0.0, "site_moments_μB": {"Rh": [0.07, -0.07], "Pu": [1.34, -1.34], "O": [0.08, -0.08]}, "with_spin_orbit": {"sizes_of_spin_moments_μB": {"Pu": 1.18}}, "without_it_on_the_same_k_points": {"sizes_of_spin_moments_μB": {"Pu": 1.34}}, "list_of_orders": [{"order": "the ground state's order (spins opposed in none of the Pu–Pu pairs at 5.10 Å and all at 5.47 Å)", "energy_meV_per_magnetic_atom": -0.8}, {"order": "spins opposed in none of the Pu–Pu pairs at 5.10 Å and half at 5.47 Å", "energy_meV_per_magnetic_atom": -0.4}, {"order": "parallel spins", "energy_meV_per_magnetic_atom": 0}, {"order": "spins opposed in 2/3 of the Pu–Pu pairs at 5.10 Å and 2/3 at 5.47 Å", "energy_meV_per_magnetic_atom": 0.3}]}, "ground_state": {"method": "r²SCAN", "program": "dft", "energy_above_hull_meV_per_atom": 107}, "notes_on_the_results": {"notes": ["By their coarse meshes of k-points, the list's energies can be several meV off.", "The magnetic order is undecided, since the lowest states are too close to rank with confidence. One of them has a net moment of 1.0 μB per formula unit, and the values are for another. Spins are parallel out to 5.10 Å, and opposed in all of the Pu–Pu pairs at 5.47 Å and in all at 7.48 Å. The spins form alternating (001) layers, 4.6 Å apart.", "This is the lowest state found from seven collinear starts. The list's distances and energies, per Pu, are from rougher runs with fewer k-points, on the structure relaxed from parallel spins. With the full k-points, and relaxed only where that promised a gain, this state lies 0.8 meV per Pu below parallel spins. Relaxing this order promised next to no gain, so its structure is the one to which the parallel start relaxed. In the rougher runs, an opposed order at +0.7 meV per Pu has a gap in r²SCAN that is 0.15 eV wider than parallel spins'. The list leaves out further states, from +0.5 up."]}}